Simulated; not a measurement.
{"formula": "Rb2PbCeS4", "space_group": "P2/m", "property": "band gap", "method": {"name": "HSE06, without phonons or spin–orbit coupling, but for the values that name the coupling", "program": "dft", "known_error": "In our three tests on gaps that end in an empty f level, HSE06 without spin–orbit coupling lay 0 to 1.1 eV above the measured optical gap."}, "notes": ["The change that spin–orbit coupling makes to the gap is from HSE06 made self-consistent with it.", "Coordinates of k are in the reciprocal axes of the conventional cell.", "The remaining notes are on the crystal's structure and ground state.", "r²SCAN leaves the 4f electron of trivalent Ce at the Fermi level, which can make an insulator a metal. A partly filled 4f shell has several states in r²SCAN, and a calculation can end in one that is up to 0.1 eV per atom above the lowest."], "caution": "The crystal's structure or ground state is in some doubt; see the notes after the results.", "values": {"band_gap_eV": 1.41, "gap_type": "indirect", "valence_top_at": "zone-boundary point k = (0.5, 0, 0)", "conduction_bottom_at": "zone-boundary point k = (0, 0.5, 0.5)", "least_direct_gap_eV": 1.45, "least_direct_gap_at": "zone-boundary point k = (0, 0.5, 0.5)", "band_gap_with_spin_orbit_eV": 1.29, "least_direct_gap_with_spin_orbit_eV": 1.34}, "structure": {"cell": {"a": 7.334, "b": 4.205, "c": 7.897, "beta": 107.48}, "sites": [["Rb", "1a", 0, 0, 0], ["Rb", "1e", 0.5, 0.5, 0], ["Pb", "1f", 0, 0.5, 0.5], ["Ce", "1g", 0.5, 0, 0.5], ["S", "2m", 0.2592, 0, 0.6999], ["S", "2n", 0.2855, 0.5, 0.3042]], "relaxed_in": "r²SCAN+rVV10", "starting_structure": "a calculated one from the Alexandria database"}, "ground_state": {"method": "r²SCAN+rVV10", "program": "dft", "energy_above_hull_meV_per_atom": 1, "band_gap_eV": 0.66, "band_gap_with_spin_orbit_eV": 0.5, "magnetic_order": "none"}, "notes_on_the_results": {"notes": ["The coupling changes the ground state's gap by at most a third, and on average narrows its direct gaps by under a third of the least one, so the bands are taken not to be inverted by it.", "The remaining notes are on the crystal's structure and ground state.", "Its Ce comes out tetravalent, with no moment, which is doubtful in a compound without N, O, F or Cl: in our tests Ce was trivalent in all 30 such compounds that had a gap and a measured structure, though most of their formulas ask for that. So the real crystal, if it exists, may have moments on Ce, and then a narrower gap or none, whatever the method's usual error."]}, "run_times": {"this_property": ["HSE06 single point with band energies, 3 runs (8 atoms): from 73 s (30 k-points, bands at 7 k-points) to 2.3 min (72 k-points, bands at 5 k-points) on 16 vCPUs (AMD EPYC), summing to 4.8 min.", "HSE06+SOC single point with band energies (8 atoms, 45 k-points, bands at 3 k-points): 3.7 min on 16 vCPUs (AMD EPYC).", "Together these used 2.3 vCPU-hours."]}}